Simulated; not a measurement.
{"formula": "Sc8NiGa2", "space_group": "C2/m", "property": "altermagnetism and spin splitting", "method": {"name": "r²SCAN", "program": "dft", "known_error": "Its classing of a given order agreed with a second analysis for all 137 antiferromagnets in our tests, so it is as sure as the calculated order and structure."}, "notes": ["The remaining notes are on the crystal's structure and ground state.", "r²SCAN can give a metal moments that are too large, or that the real one lacks, and can choose the wrong order."], "caution": "The crystal's structure or ground state is in some doubt; see the notes after the results.", "values": {"is_altermagnet": false, "largest_spin_moment_within_a_sphere_μB": 0.48}, "structure": {"cell": {"a": 17.046, "b": 4.584, "c": 6.106, "beta": 104.74}, "sites": [["Sc", "4i", 0.0897, 0, 0.4579], ["Sc", "4i", 0.1512, 0, 0.982], ["Sc", "4i", 0.2893, 0, 0.6854], ["Sc", "4i", 0.4784, 0, 0.2158], ["Ni", "2a", 0, 0, 0], ["Ga", "4i", 0.3166, 0, 0.2528]], "relaxed_in": "r²SCAN", "starting_structure": "a calculated one from the Alexandria database"}, "ground_state": {"method": "r²SCAN", "program": "dft", "energy_above_hull_meV_per_atom": 86, "magnetic_order": "antiferromagnetic"}, "notes_on_the_results": {"notes": ["In the calculated order, spins are parallel out to 7.64 Å, and opposed in all of the Ni–Ni pairs at 8.83 Å and in none at 9.17 Å. The real crystal's pattern can be another.", "It isn't an altermagnet, since a translation takes one spin's atoms to the other's, which makes the two spins' bands the same at every k-point. None of the orders that were searched is one.", "The remaining notes are on the crystal's structure and ground state.", "Against the structure on which the magnetic orders were first compared, the lowest one's relaxation strains the crystal by up to 1.3% and shifts atoms by up to 0.06 Å."]}}